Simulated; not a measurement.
{"material": "amorphous Al₄₁Si₃₂Ba₂₇ oxynitride with 19% N", "family": "silicate glasses and oxynitrides", "design": {"base": "Al", "second": "Ba", "second_percent": 27, "third": "Si", "third_percent": 32, "fourth": null, "fourth_percent": 0, "nitrogen": 19}, "nominal_atomic_percent": {"Al": 17.14, "Ba": 11.28, "N": 11.06, "O": 47.15, "Si": 13.37}, "method": "One cell of this glass, which learned potentials quenched from the melt and DFT then relaxed. One cell's values scatter about the glass's. Springs kept the hot anions from pairing. So fast a quench leaves more disorder than a real glass has, and the composition may really crystallise or unmix. VASP then calculated the cells in r²SCAN+rVV10 at one k-point, without spin. A learned potential proposes how the ions follow a strain or a field, and directions in which it slides are pinned. That can leave one cell's modulus a fifth too high. The moduli are Voigt's averages, an upper bound. Neighbours are counted within 1.32 times the cation's usual distance to its three nearest anions, and their means are over the cations. The mean bond length averages each kind of bond's median. The formation energy is from the elements' crystals and molecules, with no correction. The electrons' responses are plain r²SCAN's. The spectrum is of independent electrons on a finer mesh, with the empty bands raised by HSE06's shift. Tauc's line is fitted where α is 30,000 to 200,000 per cm, and no gap is given where it ends well below the cells' lowest transitions. The index is at 633 nm, from ε∞ in a finite field, with that spectrum's dispersion.", "check_against_measurements": {"summary": "Against measurements on dense films and bulk glasses of oxides and oxynitrides, this method's mean error, and its root-mean-square error in a change, were: density 1% low and 5% (45 cases); Young's modulus 18% low and 21% (29 cases); index 1% high and 3% (34 cases); dielectric constant κ 3% low and 37% (76 cases); Tauc gap 13% low and 23% (31 cases, and 1 with no value). Over amorphous materials of all sorts, they were 1% high and 2% for 50 bond lengths, and 1% high and 13% for 53 coordination numbers. No formation energy or thermal conductivity was compared.", "properties": {"density": {"bar": "met", "least_change_taken_as_resolved": "12%"}, "Young's modulus": {"bar": "missed, with an error in a change of 21% (23% among films), against a bar of 11% and 64% for predicting no change", "least_change_taken_as_resolved": "26%"}, "refractive index": {"bar": "missed, with an error in a change of 4.1% among films, against a bar of 3.5% and 19% for predicting no change", "least_change_taken_as_resolved": "7%"}, "dielectric constant κ": {"bar": "missed, with an error in a change of 37% (45% among films), against a bar of 15% and 90% for predicting no change", "least_change_taken_as_resolved": "57%"}, "Tauc gap": {"bar": "missed, with an error in a change of 23%, against a bar of 9% and 39% for predicting no change", "least_change_taken_as_resolved": "26%"}, "mean bond length": {"bar": "missed, with an error in a change of 2.7% among films, against a bar of 2% and 22% for predicting no change", "least_change_taken_as_resolved": "4%"}, "mean coordination number": {"bar": "missed, with an error in a change of 13% (15% among films), against a bar of 10% and 69% for predicting no change", "least_change_taken_as_resolved": "17%"}}}, "atoms_in_the_cell": {"Al": 17, "Ba": 11, "N": 11, "O": 46, "Si": 13}, "density_g_per_cm3": 3.766, "youngs_modulus_gpa": 84.755, "mean_coordination": 5.024, "mean_bond_length_angstrom": 2.195, "formation_energy_ev_per_atom": -2.817, "bulk_modulus_gpa": 61.786, "shear_modulus_gpa": 33.332, "failures": [], "structure_from_the_learned_potential": {"cubic_cell_side_angstrom": 11.289, "positions_angstrom": {"Al": [[0.401, 3.404, 7.661], [1.727, 9.937, 8.114], [9.344, 7.773, 10.174], [5.955, 9.977, 1.231], [6.747, 3.275, 0.399], [3.518, 4.827, 7.873], [9.103, 3.56, 8.291], [5.932, 9.201, 6.039], [10.514, 0.591, 8.519], [1.507, 11.256, 3.61], [2.251, 2.219, 1.87], [0.814, 0.805, 5.94], [3.949, 3.766, 11.078], [8.868, 9.575, 1.075], [6.352, 5.07, 2.851], [4.805, 1.046, 1.407], [10.564, 3.867, 5.474]], "Ba": [[1.702, 6.504, 10.87], [10.744, 2.228, 0.412], [2.557, 1.576, 9.144], [9.042, 10.424, 4.759], [10.053, 6.537, 2.411], [0.185, 6.95, 7.158], [7.179, 0.093, 9.669], [4.515, 2.017, 4.998], [3.374, 7.803, 2.487], [5.882, 6.81, 10.694], [7.566, 6.092, 6.176]], "N": [[8.891, 1.692, 7.909], [4.359, 10.735, 0.511], [2.49, 0.508, 5.262], [10.224, 8.892, 0.005], [0.722, 0.061, 7.564], [10.275, 4.511, 7.176], [7.274, 3.848, 7.588], [4.546, 3.953, 9.147], [2.612, 9.093, 6.683], [8.636, 8.777, 2.696], [6.408, 0.326, 1.996]], "O": [[3.268, 6.888, 5.337], [6.88, 2.868, 10.004], [7.428, 6.407, 3.31], [5.117, 2.567, 0.491], [7.175, 9.844, 7.111], [0.103, 5.019, 4.434], [6.669, 3.524, 3.664], [11.135, 0.005, 10.208], [5.947, 1.765, 7.831], [2.438, 9.699, 3.88], [6.546, 4.826, 1.149], [1.965, 4.074, 7.936], [8.632, 6.447, 11.17], [9.369, 10.366, 8.398], [9.301, 8.294, 6.573], [2.499, 2.763, 0.166], [8.509, 1.477, 3.385], [3.026, 10.336, 9.346], [8.061, 2.367, 1.053], [4.388, 4.692, 6.285], [4.711, 10.25, 5.382], [8.141, 8.117, 8.934], [5.169, 7.868, 6.907], [6.84, 8.471, 4.742], [3.821, 5.41, 0.245], [3.102, 6.592, 7.958], [9.19, 4.081, 9.948], [7.288, 9.48, 0.164], [1.176, 3.439, 2.539], [0.696, 8.909, 9.17], [3.77, 1.778, 2.609], [9.017, 3.721, 4.699], [1.46, 6.138, 2.523], [1.637, 9.672, 0.181], [10.841, 5.013, 0.453], [3.765, 8.26, 11.011], [9.088, 0.037, 1.288], [10.474, 6.482, 9.54], [0.001, 0.06, 4.535], [0.363, 2.55, 6.024], [7.282, 1.804, 5.542], [4.921, 5.621, 3.741], [2.675, 4.48, 4.349], [5.899, 8.458, 2.237], [11.252, 2.33, 8.961], [1.311, 0.769, 2.089]], "Si": [[9.789, 5.396, 10.605], [7.932, 0.988, 1.908], [7.474, 2.143, 7.137], [3.237, 9.79, 10.899], [6.033, 3.28, 8.697], [8.56, 9.151, 7.727], [3.557, 7.668, 6.802], [7.211, 8.074, 3.192], [3.856, 5.413, 4.929], [3.062, 10.198, 5.36], [0.219, 9.742, 10.563], [7.893, 2.681, 4.272], [1.36, 4.788, 3.388]]}}, "structure_relaxed_by_dft": {"cubic_cell_side_angstrom": 11.244, "positions_angstrom": {"Al": [[0.386, 3.398, 7.628], [1.716, 9.907, 8.084], [9.314, 7.753, 10.121], [5.95, 9.933, 1.245], [6.743, 3.27, 0.375], [3.51, 4.81, 7.848], [9.061, 3.525, 8.259], [5.91, 9.173, 6.02], [10.463, 0.585, 8.488], [1.479, 11.195, 3.584], [2.233, 2.205, 1.879], [0.801, 0.815, 5.904], [3.937, 3.764, 11.061], [8.857, 9.536, 1.085], [6.325, 5.05, 2.819], [4.801, 1.05, 1.412], [10.504, 3.877, 5.453]], "Ba": [[1.698, 6.486, 10.799], [10.714, 2.227, 0.426], [2.512, 1.58, 9.143], [8.962, 10.43, 4.755], [10.001, 6.478, 2.376], [0.211, 6.916, 7.1], [7.115, 0.063, 9.633], [4.51, 2.005, 4.976], [3.372, 7.772, 2.454], [5.883, 6.803, 10.649], [7.537, 6.059, 6.146]], "N": [[8.849, 1.649, 7.864], [4.369, 10.7, 0.509], [2.469, 0.504, 5.218], [10.204, 8.848, 0.015], [0.72, 0.076, 7.532], [10.214, 4.501, 7.158], [7.228, 3.8, 7.558], [4.52, 3.932, 9.133], [2.596, 9.061, 6.667], [8.622, 8.741, 2.704], [6.404, 0.329, 2.006]], "O": [[3.263, 6.877, 5.318], [6.826, 2.769, 9.956], [7.411, 6.368, 3.313], [5.109, 2.582, 0.52], [7.158, 9.831, 7.079], [0.091, 5.039, 4.428], [6.62, 3.49, 3.613], [11.115, 0.017, 10.175], [5.892, 1.722, 7.775], [2.389, 9.629, 3.868], [6.548, 4.828, 1.116], [1.954, 4.06, 7.9], [8.612, 6.438, 11.135], [9.347, 10.302, 8.396], [9.278, 8.256, 6.533], [2.484, 2.765, 0.186], [8.522, 1.503, 3.357], [3.018, 10.309, 9.309], [8.055, 2.37, 1.033], [4.394, 4.682, 6.269], [4.688, 10.205, 5.343], [8.089, 8.062, 8.884], [5.159, 7.845, 6.905], [6.816, 8.428, 4.738], [3.81, 5.406, 0.272], [3.08, 6.567, 7.942], [9.086, 4.069, 9.913], [7.28, 9.43, 0.174], [1.146, 3.412, 2.561], [0.702, 8.868, 9.14], [3.751, 1.768, 2.61], [8.955, 3.751, 4.68], [1.452, 6.115, 2.502], [1.651, 9.631, 0.196], [10.817, 4.98, 0.416], [3.769, 8.226, 10.957], [9.08, 0.038, 1.28], [10.423, 6.453, 9.471], [11.219, 0.06, 4.511], [0.345, 2.555, 5.987], [7.26, 1.783, 5.498], [4.903, 5.607, 3.713], [2.657, 4.467, 4.35], [5.887, 8.41, 2.234], [11.172, 2.34, 8.933], [1.293, 0.751, 2.06]], "Si": [[9.742, 5.372, 10.544], [7.925, 0.994, 1.891], [7.43, 2.107, 7.103], [3.245, 9.759, 10.861], [5.989, 3.238, 8.66], [8.531, 9.108, 7.693], [3.545, 7.648, 6.791], [7.197, 8.032, 3.191], [3.85, 5.4, 4.912], [3.035, 10.153, 5.334], [0.234, 9.704, 10.536], [7.859, 2.684, 4.24], [1.347, 4.776, 3.386]]}}, "run_times": ["melt and quench on the learned potential PET-MAD-S 1.6 (with VASP's single points, to correct its pressure), 6 runs (98 to 101 atoms): 6,300 to 8,444 s each on 4 vCPUs (AMD EPYC).", "r²SCAN+rVV10 relaxation in VASP, 6 runs (98 to 101 atoms): 284 to 721 s each on 16 vCPUs (AMD EPYC).", "r²SCAN response to a field in VASP, 4 runs (98 to 101 atoms): 790 to 1,845 s each on 16 vCPUs (AMD EPYC, Intel Xeon).", "r²SCAN+rVV10 force constants in VASP, 4 runs (98 to 101 atoms): 388 to 738 s each on 16 vCPUs (AMD EPYC, Intel Xeon).", "r²SCAN+rVV10 elastic constants in VASP, 6 runs (98 to 101 atoms): 591 to 1,040 s each on 16 vCPUs (AMD EPYC).", "HSE06 levels in VASP, 4 runs (98 to 101 atoms): 102 to 231 s each on 16 vCPUs (AMD EPYC, Intel Xeon).", "r²SCAN optical spectrum in VASP, 4 runs (98 to 101 atoms): 421 to 1,088 s each on 16 vCPUs (AMD EPYC, Intel Xeon)."]}